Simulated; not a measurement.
{"formula": "HfRhIrAl", "space_group": "F-43m", "property": "Mössbauer parameters", "of": {"nucleus": "193Ir"}, "method": {"name": "r²SCAN", "program": "dft", "known_error": "In our tests its isomer shifts missed 7 measured ones by 0.12 mm/s on average, of a range of 2.5, but none was in an alloy."}, "notes": ["The parameters are for atoms at rest. They are calculated with harder PAW data than usual. Velocities are for the γ ray of 73 keV.", "The hyperfine field rests on the calculated magnetic order, leaves out its orbital and dipolar parts, which can be as large, and isn't given as a value. It has hardly been tested at this nucleus, and may be several times off.", "The isomer shift is against Ir metal, from the density at the nucleus by a straight line that is fitted to the measured shifts of 7 sites. So few sites make the known error itself unsure, and five of them are complex ions, which we calculated in salts of our own choice.", "The values leave out spin–orbit coupling."], "caution": "The crystal's structure or ground state is in some doubt; see the notes after the results.", "structure": {"cell": {"a": 6.282}, "sites": [["Hf", "4a", 0, 0, 0], ["Rh", "4c", 0.25, 0.25, 0.25], ["Ir", "4d", 0.75, 0.75, 0.75], ["Al", "4b", 0.5, 0.5, 0.5]], "relaxed_in": "r²SCAN", "starting_structure": "a calculated one from the Alexandria database"}, "values": {"sites": {"Ir": {"isomer_shift_mm_per_s": 0.68, "quadrupole_splitting_mm_per_s": 0, "contact_hyperfine_field_T": null}}}, "ground_state": {"method": "r²SCAN", "program": "dft", "energy_above_hull_meV_per_atom": 49, "magnetic_order": "ferromagnetic", "kind_of_order_is_decided_in_this_method": false}, "notes_on_the_results": {"notes": ["At Ir the calculation gives a contact hyperfine field of +118.2 T, counted as positive along the crystal's net spin moment.", "By Löwdin's projections, Ir's d orbitals hold 8.06 electrons. These counts move charge from anions to cations, so they compare only between sites with like neighbours, and to about 0.03 electron.", "The remaining notes are on the crystal's structure and ground state.", "The magnetic order is undecided, since the lowest states are too close to rank with confidence. DFT often gives a metal weak moments that the real one lacks, so this one's may not be real."]}, "run_times": {"this_property": ["r²SCAN single point with electric field gradients (4 atoms, 25×25×25 k-mesh, spin-polarised, 800 eV cutoff): 92 s on 16 vCPUs (AMD EPYC).", "r²SCAN single point with electric field gradients (4 atoms, 19×19×19 k-mesh, spin-polarised, 800 eV cutoff): 3.4 min on 4 vCPUs (Intel Xeon).", "r²SCAN single point (4 atoms, 3,456 k-points, spin-polarised): 81 s on 4 vCPUs (Intel Xeon).", "Together these used 44 vCPU-minutes."]}}